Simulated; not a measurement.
{"formula": "NiCr2O4", "space_group": "Fd-3m", "property": "relaxed structure and ground state", "method": {"name": "vdW-DF3-opt2", "program": "VASP 6.6.1", "in_general": "The crystal is relaxed with density functional theory in VASP, a plane-wave PAW code, using vdW-DF3-opt2, a nonlocal van der Waals functional, with spin. DFT starts from a learned potential's guess (PET-MAD or PET-OMat) where that lies near the starting structure, and from the starting structure too where the guess goes far. A few collinear magnetic orders are tried wherever a moment survives, and the relaxation keeps the starting symmetry unless such an order lowers it. All this is at 0 K, for perfectly ordered crystals, without zero-point energy, spin–orbit coupling or a Hubbard U. VASP gives the energies, forces and stresses, and our own optimiser moves the atoms and the cell, with the stress corrected for the finite cutoff.", "caveats": ["This functional's exchange is a GGA's, which makes a magnetic insulator's gap far too narrow, or closes it. In our test rev-vdW-DF2 gave NiCl₂ 1.0 eV, where HSE06 gave 4.2.", "The ground state's runs didn't search the filling of the open d or f shell, so a state of lower energy, perhaps with a gap, may have been missed."]}, "notes": ["This functional's exchange is a GGA's, which makes a magnetic insulator's gap far too narrow, or closes it. In our test rev-vdW-DF2 gave NiCl₂ 1.0 eV, where HSE06 gave 4.2."], "structure": {"origin_choice": 2, "cell": {"a": 8.25}, "sites": [["Ni", "8a", 0.125, 0.125, 0.125], ["Cr", "16d", 0.5, 0.5, 0.5], ["O", "32e", 0.2613, 0.2613, 0.2613]], "relaxed_in": "vdW-DF3-opt2", "starting_structure": "a measured one from the Crystallography Open Database", "before_relaxation": {"space_group": "Fd-3m", "origin_choice": 2, "cell": {"a": 8.309}, "sites": [["Ni", "8a", 0.125, 0.125, 0.125], ["Cr", "16d", 0.5, 0.5, 0.5], ["O", "32e", 0.2615, 0.2615, 0.2615]]}}, "values": {"volume_Å3_per_atom": 10.03, "density_g_per_cm3": 5.36, "formation_energy_eV_per_atom": -1.757, "band_gap_eV": 0.0, "magnetic_order": "ferrimagnetic", "net_spin_moment_μB_per_formula_unit": 1.0, "largest_atomic_spin_moment_μB": 2.22}, "measured": ["Measured at 302 K: a = 8.309 Å (Ueno et al., Acta Crystallographica C, 1999; COD 2009226). The relaxed volume is 2.1% smaller. In the measured cell, the relaxed fractional coordinates put every atom within 0.01 Å of its measured place."], "notes_on_the_results": {"notes": ["Relaxed NiCr₂O₄: space group Fd-3m, 14 atoms in the primitive cell, 10.03 Å³ per atom, 5.36 g/cm³", "Neighbours: Ni has 4 O at 1.95 Å [NiO₄ tetrahedron]. Cr has 6 O at 1.97 Å [CrO₆ octahedron, angles 84 to 96°]. O has 1 Ni at 1.95 Å and 3 Cr at 1.97 Å. The shortest Cr–Cr distance is 2.92 Å, Ni–Cr 3.42 Å and Ni–Ni 3.57 Å.", "Formation energy: −1.757 eV per atom, from ferromagnetic fcc Ni (space group Fm-3m), antiferromagnetic bcc Cr (space group Im-3m) and O₂ molecules.", "Magnetism: undecided, since the lowest states are too close to rank with confidence. One has a net moment of 4.0 μB per formula unit, and the results here are for another, which is ferrimagnetic, with a net moment of 1.00 μB per formula unit (μ₀M = 0.166 T). Spins are opposed in half of the Cr–Cr pairs at 2.92 Å and in 3/4 of the Cr–Ni pairs at 3.42 Å. The moments within atomic spheres, whose radii are about 0.4 of each atom's shortest bond and so grow with it, are Ni −1.25; Cr 2.16 and −2.22; O −0.06 μB.", "This is the lowest state found from 11 collinear starts. On the structure relaxed from parallel spins, rougher runs with fewer k-points give the states these energies in meV per Ni or Cr atom, by the share of pairs that are opposed: Cr opposed to Ni (none of Cr–Cr at 2.92 Å, all of Cr–Ni at 3.43 Å and none of Ni–Ni at 3.58 Å), 0; this order (half of Cr–Cr at 2.92 Å, 3/4 of Cr–Ni at 3.43 Å and none of Ni–Ni at 3.58 Å), +8.6; 2/3 of Cr–Cr at 2.92 Å, half of Cr–Ni at 3.43 Å and half of Ni–Ni at 3.58 Å, +52. With each relaxed and with the full k-points, this state lies 1.6 meV per Ni or Cr atom below the state that parallel spins led to. The order that is lowest in the list ends 1.6 meV per Ni or Cr atom above this one. Some spins of a parallel start turned over by themselves, so there is no relaxed parallel state to compare with. The list leaves out further states, from +54 up.", "This order strains the crystal by up to 1.7% and shifts atoms by up to 0.02 Å, which is averaged out in the structure above. Before that averaging, Ni has 4 O (1 at 1.93 and 3 at 1.95 Å); 1/4 of Cr has 6 O at 1.99 Å and 3/4 has 6 O at 1.97 Å.", "Band gap (vdW-DF3-opt2): none, so it is a metal. The density of states at the Fermi level, averaged over about 0.1 eV, is 0.53 per eV per atom. Its spin polarisation is 100%, in favour of the majority spin. It is a half-metal: the minority spin has a gap of 1.25 eV, with the Fermi level 0.31 eV above the gap's lower edge."]}, "run_times": {"this_calculation": ["VASP, vdW-DF3-opt2 single point, 14 runs (14 atoms): from 44 s (5×5×5 k-mesh, light settings) to 5.7 min (7×7×7 k-mesh, spin-polarised) on 16 vCPUs, summing to 32 min.", "VASP, vdW-DF3-opt2 single point, 2 runs (28 atoms, 64 k-points, spin-polarised, light settings): 7.9 to 8.0 min each on 32 vCPUs (AMD EPYC).", "The learned potential PET-OMat, finite-difference Hessian to precondition DFT's relaxation, 3 runs (14 atoms): 8 to 11 s each on 4 vCPUs, summing to 27 s.", "VASP, vdW-DF3-opt2 relaxation, 3 runs (14 atoms, 5×5×5 k-mesh, spin-polarised): from 8.8 min (5 steps) to 24 min (13 steps) on 16 vCPUs, summing to 42 min.", "VASP, vdW-DF3-opt2 single point with band energies (14 atoms, 7×7×7 k-mesh, bands at 136 k-points, spin-polarised): 16 min on 16 vCPUs (Intel Xeon).", "Together these used 33 vCPU-hours."]}}